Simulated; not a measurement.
{"formula": "GaAlN2", "space_group": "P-4m2", "property": "Seebeck coefficient against doping and temperature", "of": {"carriers": "electrons"}, "method": {"name": "Boltzmann equation at a constant relaxation time, on HSE06's bands with spin–orbit coupling, as our own script fitted them to its levels and r²SCAN's", "program": "The DFT code and BoltzTraP2 26.3.1"}, "notes": ["BoltzTraP2 interpolated the bands from 287 k-points that symmetry leaves distinct, and misses further points near the edges by about 1 meV.", "Each mass is that of one parabolic band with as many electrons and the same conductivity or Seebeck coefficient.", "The values without an axis are for grains of all orientations side by side.", "While one sign of carrier conducts, the coefficient depends on how the relaxation time changes with energy, and not on its length. The second set of values has scattering in proportion to the density of states, which in doped crystals missed measurements by more, nearly always falling short, and sometimes had the wrong sign.", "Doping only moves the Fermi level in the static crystal's bands, which is crude at 10²¹ per cm³. Phonon drag and polarons are left out, and whether the crystal can be so doped or so heated isn't calculated.", "The remaining notes are on the crystal's structure and ground state.", "The gap in r²SCAN is typically 20 to 30% too narrow, by our tests."], "caution": "Some of these results are doubtful; see the notes after them.", "structure": {"cell": {"a": 3.139, "c": 4.423}, "sites": [["Ga", "1a", 0, 0, 0], ["Al", "1c", 0.5, 0.5, 0.5], ["N", "2g", 0, 0.5, 0.2609]], "relaxed_in": "r²SCAN", "starting_structure": "a calculated one from the Open Quantum Materials Database"}, "values": {"net_doping_per_cm3": [1e+18, 1e+19, 1e+20, 1e+21], "seebeck_coefficient_microvolt_per_K": {"300 K": [-330, -149, -44, null], "600 K": [-424, -233, -98, null], "900 K": [-492, -300, -149, null]}, "seebeck_coefficient_with_scattering_by_density_of_states_microvolt_per_K": {"300 K": [-280, -110, -11, null], "600 K": [-368, -180, -30, null], "900 K": [-419, -225, -58, null]}, "seebeck_coefficient_by_axis_microvolt_per_K": {"a": {"300 K": [-330, -149, -43, null], "600 K": [-423, -232, -94, null], "900 K": [-490, -297, -144, null]}, "c": {"300 K": [-330, -149, -47, null], "600 K": [-425, -234, -106, null], "900 K": [-500, -307, -162, null]}}, "conductivity_over_relaxation_time_1e18_per_ohm_m_s": {"300 K": [0.1, 0.98, 8.8, null], "600 K": [0.096, 0.95, 8.6, null], "900 K": [0.091, 0.9, 8.4, null]}, "conductivity_over_relaxation_time_by_axis_1e18_per_ohm_m_s": {"a": {"300 K": [0.11, 1.1, 9.7, null], "600 K": [0.11, 1.0, 9.5, null], "900 K": [0.1, 0.99, 9.1, null]}, "c": {"300 K": [0.078, 0.77, 7.0, null], "600 K": [0.075, 0.75, 7.0, null], "900 K": [0.073, 0.73, 7.0, null]}}, "fermi_level_above_the_conduction_band_bottom_eV": {"300 K": [-0.03, 0.05, 0.26, null], "600 K": [-0.12, 0.01, 0.24, null], "900 K": [-0.24, -0.05, 0.21, null]}, "conductivity_mass_in_electron_masses": {"300 K": [0.28, 0.29, 0.32, null], "600 K": [0.29, 0.3, 0.33, null], "900 K": [0.31, 0.31, 0.34, null]}, "seebeck_mass_in_electron_masses": {"300 K": [0.28, 0.28, 0.32, null], "600 K": [0.29, 0.29, 0.38, null], "900 K": [0.33, 0.34, 0.44, null]}, "highest_power_factor_over_relaxation_time_1e10_W_per_m_K2_s": {"300 K": 4.2, "600 K": 16, "900 K": 34}, "doping_at_that_power_factor_per_cm3": {"300 K": 4e+20, "600 K": 5e+20, "900 K": 5e+20}, "seebeck_coefficient_at_that_power_factor_microvolt_per_K": {"300 K": -35, "600 K": -67, "900 K": -94}, "with_a_coefficient_of_at_least_100_microvolt_per_K": {"highest_power_factor_over_relaxation_time_1e10_W_per_m_K2_s": {"300 K": 2.2, "600 K": 7.9, "900 K": 33}, "doping_at_that_power_factor_per_cm3": {"300 K": 1e+19, "600 K": 9e+19, "900 K": 4e+20}, "seebeck_coefficient_at_that_power_factor_microvolt_per_K": {"300 K": -129, "600 K": -101, "900 K": -101}}, "gap_of_these_bands_eV": 4.16}, "ground_state": {"method": "r²SCAN", "program": "dft", "energy_above_hull_meV_per_atom": 16, "magnetic_order": "none"}, "notes_on_the_results": {"notes": ["The bands are r²SCAN's, corrected by a fit to HSE06's own levels at 68 k-points. Near the edges the fit misses a point that is left out of it by about 1 meV, on average.", "The bands have a gap of 4.16 eV, against a gap of 3.36 eV in r²SCAN with spin–orbit coupling.", "Within 0.3 eV of their bottom, the conduction bands have minima at Γ (one valley).", "A null Seebeck coefficient at one doping is where the Fermi level would lie over 0.5 eV beyond the gap, which wasn't calculated.", "The highest power factor is sought among the dopings of 10¹⁷ to 10²¹ per cm³ that give the coefficient the carriers' own sign, and leave the Fermi level within 0.5 eV of the gap. At 300, 600 and 900 K it is still rising at one of those limits. At 300, 600 and 900 K its coefficient is under 100 μV/K in size, so the carriers' own conduction of heat would leave a poor thermoelectric.", "The remaining notes are on the crystal's structure and ground state.", "Another structure of this formula, one from the Materials Project in space group P3m1, lies 8 meV per atom below the crystal."], "on_the_method": {"known_error": "In our only tests with gaps over 1 eV in r²SCAN, on three oxides and TiCoSb, whose gaps reach 2.2 eV, it fell short of all 14 measured coefficients, typically by a third."}}, "run_times": {"this_property": ["r²SCAN+SOC single point with band energies, 6 runs (4 atoms, 192 k-points): from 7 s (bands at 8 k-points) to 17 s (bands at 134 k-points) on 4 vCPUs (AMD EPYC), summing to 71 s.", "Gaussian-process model of a hybrid's correction to the bands, 3 runs: 1 to 2 s each on 4 vCPUs (AMD EPYC), summing to 5 s.", "HSE06+SOC single point with band energies, 2 runs (4 atoms, 108 k-points, light settings): 22 s (bands at 20 k-points) and 23 s (bands at 28 k-points) on 16 vCPUs (AMD EPYC).", "BoltzTraP2, band interpolation and Boltzmann transport (4 atoms, 12 bands, 287 irreducible k-points): 13 s on 4 vCPUs (AMD EPYC).", "BoltzTraP2, band interpolation and search for valleys (4 atoms, 12 bands, 287 irreducible k-points): 5 s on 4 vCPUs (AMD EPYC).", "Together these used 18 vCPU-minutes."]}}